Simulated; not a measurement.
{"formula": "LaIrSi", "space_group": "P2_1/c", "property": "Bader charges", "method": {"name": "r²SCAN, with Bader's analysis of the density", "program": "our DFT code", "known_error": "In our tests on over 100 crystals, our DFT code's and VASP's mean charges of an element differed by 0.01 e in the median, and by about 0.3 e at most, in perchlorates, where our DFT code's match a calculation with all the electrons."}, "notes": ["A Bader charge is not an oxidation state: in a salt it's usually smaller, and in an alloy it also counts how the atoms share the space.", "Our own script averages the atoms' charges, and gives any maximum of the density on a bond between two like atoms of a non-metal or metalloid to those atoms.", "Electrons between the atoms, as in an electride, count as an atom's unless the density has a maximum there.", "The values leave out spin–orbit coupling."], "caution": "The crystal's structure or ground state is in some doubt; see the notes after the results.", "values": {"mean_charges_e": {"La": 1.54, "Ir": -2.01, "Si": 0.47}, "mean_basin_volumes_Å3": {"La": 21.9, "Ir": 26.7, "Si": 16.7}}, "structure": {"cell": {"a": 6.134, "b": 6.455, "c": 7.767, "beta": 121.82}, "sites": [["La", "4e", 0.2031, 0.1285, 0.4006], ["Ir", "4e", 0.3607, 0.606, 0.3112], ["Si", "4e", 0.2854, 0.6311, 0.581]], "relaxed_in": "r²SCAN", "starting_structure": "a calculated one from the Alexandria database"}, "ground_state": {"method": "r²SCAN", "program": "our DFT code", "energy_above_hull_meV_per_atom": 53, "magnetic_order": "none"}, "notes_on_the_results": {"notes": ["The remaining notes are on the crystal's structure and ground state.", "The crystal lies 53 meV per atom above another structure of this formula, a measured one (COD 2107015) in space group P2_13."]}, "run_times": {"this_property": ["Our DFT code, r²SCAN single point with Bader charges (12 atoms, 336 k-points): 13 s on 16 vCPUs (AMD EPYC)."]}}